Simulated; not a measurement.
{"formula": "CdGeP2", "space_group": "I-42d", "property": "an insulator's quasiparticle gap, as photoemission measures it", "method": {"name": "G₀W₀, starting from the crystal as relaxed in r²SCAN", "program": "dft", "settings": {"start": "PBE"}, "as_run": ["G₀W₀ from PBE, by the DFT code, on the structure that r²SCAN relaxed in the DFT code, with the screening's full dependence on frequency and without spin–orbit coupling or phonons."], "by_quantity": ["band gap, least direct gap: G₀W₀ from PBE"], "in_general": "One step of many-body perturbation theory corrects a starting functional's band edges for screened exchange and correlation. Excitons, phonons and spin–orbit coupling, which usually lower absorption edges, are left out. Started from r²SCAN it averaged 0.1 eV above 24 simple solids' measured gaps, and started from HSE06 0.3, scattering by 0.2. From r²SCAN, shallow filled d levels left gaps too narrow, by 1.4 eV in CuCl and 0.5 in ZnO, probably partly because our basis is incomplete. The DFT code calculates the quasiparticle levels. Our own scripts extrapolate them in plane waves and k-points, interpolate the corrections onto the crystal's denser bands, and for heavy atoms may estimate spin–orbit coupling from its effect in r²SCAN.", "caveats": ["One step of GW depends on its start. From PBE it usually leaves gaps too narrow, most with shallow filled d levels, or where it more than doubles PBE's gap."]}, "notes": ["G₀W₀ from PBE, by the DFT code, on the structure that r²SCAN relaxed in the DFT code, with the screening's full dependence on frequency and without spin–orbit coupling or phonons."], "values": {"band_gap_by_G₀W₀_from_PBE_in_eV": 1.44, "least_direct_gap_by_G₀W₀_from_PBE_in_eV": 1.44, "excess_of_the_least_direct_gap_over_the_band_gap_by_G₀W₀_from_PBE_in_eV": 0}, "structure": {"cell": {"a": 5.76, "c": 10.828}, "sites": [["Cd", "4a", 0, 0, 0], ["Ge", "4b", 0, 0, 0.5], ["P", "8d", 0.2834, 0.25, 0.125]], "relaxed_in": "r²SCAN", "starting_structure": "a measured one from the Crystallography Open Database"}, "notes_on_the_results": {"notes": ["Band gap by G₀W₀: 1.44 eV, direct, at Γ.", "In PBE, G₀W₀'s two edge states lie 0.82 eV apart. With bare exact exchange in place of PBE's exchange and correlation they would lie 6.3 eV apart, so screening takes back 4.9 eV. The quasiparticles' weights Z are 0.75 at the top and 0.76 at the bottom.", "Convergence: 64 k-points, with the screening and the empty bands cut off at 100 eV, give an unconverged 1.48 eV. Extrapolating the mesh, from 32 and 64 points, changes that by +0.04 eV. Extrapolating the basis, by runs with harder PAW files and cutoffs of up to 260 eV on a coarser mesh, and by a remainder that is fitted to higher cutoffs in small cells, changes it by −0.08 eV. The numerical error is about ±0.06 eV, mostly from the basis.", "Spin–orbit coupling changes r²SCAN's gap by under 0.02 eV."], "on_the_method": {"caveats": ["The numerical error is about ±0.06 eV, mostly from the basis."], "uncertainty_of_the_calculation": {"band gap": "0.06 eV"}}}, "run_times": {"this_calculation": ["G₀W₀@PBE quasiparticle energies with their ground state, 5 runs (8 atoms): from 14 s (4 k-points, 452 bands, 100 eV screening cutoff) to 9.8 min (4 k-points, 1,754 bands, 260 eV screening cutoff) on 4 vCPUs, summing to 14 min.", "G₀W₀@PBE quasiparticle energies with their ground state (8 atoms, 4×4×4 k-mesh, 452 bands, 100 eV screening cutoff): 2.7 min on 16 vCPUs (AMD EPYC).", "r²SCAN single point with band energies (8 atoms, 75 k-points, bands at 8 k-points): 7 s on 4 vCPUs (Intel Xeon).", "r²SCAN+SOC single point with band energies (8 atoms, 75 k-points, with a search for the band edges over many further k-points): 49 s on 16 vCPUs (Intel Xeon).", "Together these used 1.9 vCPU-hours."]}}